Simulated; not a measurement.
{"formula": "YB6", "space_group": "Pm-3m", "property": "the elastic constants, and the bulk, shear and Young's moduli, in a hybrid", "method": {"name": "small strains in a hybrid, starting from the crystal as relaxed in B3LYP", "program": "dft", "run_in": "B3LYP", "as_run": ["The DFT code strained the relaxed crystal in B3LYP. Its stresses are corrected for a coarse k-mesh by runs of r²SCAN. r²SCAN has next to no gap there, so that correction is rough. With unscreened exchange a metal's shear constants may be further off."], "in_general": "The crystal is strained slightly along each independent direction, in the hybrid that relaxed it and its own magnetic order. Each cell's atoms are relaxed on a coarse k-mesh, and r²SCAN's change of stress on a fine one corrects for that, except in a magnetic or correlated insulator, or where a strain nearly closes r²SCAN's gap. The moduli are Hill's means at 0 K. The DFT code relaxes the crystal and each strained cell's atoms, and gives the stresses. Our own scripts combine them and fit the constants.", "caveats": ["Those differ slightly, which adds to the error of any difference between the runs, and can by itself fail a check."]}, "caution": "Some of these results are doubtful; see the notes after them.", "structure": {"cell": {"a": 4.098}, "sites": [["Y", "1a", 0, 0, 0], ["B", "6f", 0.1995, 0.5, 0.5]], "relaxed_in": "B3LYP", "starting_structure": "a calculated one from the Materials Project"}, "values": {"bulk_modulus_in_GPa": 175, "shear_modulus_in_GPa": 78, "Young's_modulus_in_GPa": 203}, "notes_on_the_results": {"notes": ["The DFT code strained the relaxed crystal in B3LYP. Its stresses are corrected for a coarse k-mesh by runs of r²SCAN. r²SCAN has next to no gap there, so that correction is rough. With unscreened exchange a metal's shear constants may be further off.", "Elastic constants in GPa (atoms relaxed under strains of about 2%): C₁₁ = 465, C₁₂ = 29.6, C₄₄ = 32.4.", "A polycrystal, by Hill's mean: bulk modulus 175 GPa, shear modulus 77.9 GPa, Young's modulus 203 GPa, Poisson's ratio 0.31. The crystal is so anisotropic that the mean is only a rough guide, since Reuss's and Voigt's bounds put the shear modulus between 49.2 and 107 GPa.", "With 500 k-points on the coarse mesh in place of 256, the bulk and shear moduli are 175 and 80.0 GPa, and single strains' stiffnesses move by up to 7%.", "Held at the hybrid's lattice and not its own, and with its atoms relaxed, r²SCAN gives a bulk modulus of 176 GPa and a shear modulus of 85.2 GPa."], "on_the_method": {"caveats": ["With 500 k-points on the coarse mesh in place of 256, the bulk and shear moduli are 175 and 80.0 GPa, and single strains' stiffnesses move by up to 7%."]}}, "run_times": {"this_calculation": ["r²SCAN relaxation in a fixed cell for the elastic constants, 3 runs (7 atoms, 17×17×17 k-mesh): from 6 s (3 steps) to 41 s (5 steps) on 16 vCPUs (Intel Xeon), summing to 82 s.", "B3LYP relaxation in a fixed cell for the elastic constants, 2 runs (7 atoms, 256 k-points): 39 s (3 steps) and 2.0 min (4 steps) on 16 vCPUs.", "r²SCAN single point for the elastic constants, 4 runs (7 atoms): from 5 s (256 k-points) to 7 s (500 k-points) on 4 vCPUs, summing to 25 s.", "r²SCAN single point for the elastic constants, 2 runs (7 atoms, 17×17×17 k-mesh): 8 s each on 16 vCPUs (Intel Xeon).", "B3LYP single point for the elastic constants, 2 runs (7 atoms, 500 k-points): 34 to 39 s each on 16 vCPUs.", "Together these used 89 vCPU-minutes."]}}